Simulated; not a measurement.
{"material": "amorphous Hf₀.₈Ga₀.₂O₁.₉ on GaN", "family": "amorphous insulators on GaN and silicon carbide", "design": {"channel": "GaN", "host": "Hf", "guest": "Ga", "share": 0.2, "nitrogen": 0}, "what": "one periodic stack of amorphous Hf₀.₈Ga₀.₂O₁.₉ and GaN(0001), with two interfaces", "formula": "Ga128Hf32H18N120O85", "method": "Quenched from the melt with the learned potential PET-MAD, and partly relaxed in r²SCAN with the channel's inner planes held. The barriers use this stack's line-up, HSE06 edges for the channel, and dielectric-dependent PBE0 edges for the vibrating glass. The channel is two mirrored halves, whose backs are capped with hydrogen and face each other across a gap.", "check_against_measurements": {"summary": "Barriers for holes were compared with 18 photoemission values from three groups, mostly of simple oxides on GaN. A change of insulator within one group's values was 0.63 eV off, against 1.03 eV for predicting no change, but among the metal oxides alone it was hardly better than predicting no change. Barriers for electrons failed the same check (1.6 eV off, no better than no change), and oxynitrides, the interface's own dipole and the other properties are unchecked.", "properties": {"barrier for holes": {"bar": "missed, with an error in a change of 0.63 eV, where 0.5 was allowed and predicting no change gives 1.03", "least_change_taken_as_resolved": "0.65 eV"}}, "failed": {"barrier for electrons": "an error in a change of 1.63 eV, against a bar of 0.50 and 1.60 for predicting no change"}}, "known_limit": "Against 12 measured cases on GaN and SiC, ten of this method's conduction edges were within about 0.8 eV, as often high as low. MgO's was about 3 eV too low, and that of an oxide of Al and Ti 1.5 eV too high. So a change in the barrier for electrons between insulators was no better than predicting none.", "caveats": ["By our own rule, a cell is partly crystallised if its cations' strongest Bragg peak is over half a perfect crystal's. Glassy ones have 0.15 to 0.4 of it, and some lie between.", "The hybrid's gaps of these glasses can miss those of real films by about 2 eV either way. Silica's is 9.9 eV against a measured 8.9 (Afanas'ev and Stesmans, 2000), and MgO's barriers on GaN are 2.3 eV for holes and 0.1 for electrons, against a measured 1.2 and 2.8 (Supardan and colleagues, 2019)."], "against_photoemission": "This very pair wasn't compared. In the check's HfO₂ on GaN, the barrier for holes is 0.31 eV above the median of 2 series of measurements (whose values span 1.3 eV). This design may miss by another amount.", "quench_ps": 13.8, "partly_crystallised": false, "strongest_bragg_peak_of_the_cations": 0.241, "barriers_ev": {"electrons": 1.119, "holes": 1.448}, "r2scan_gap_at_one_k_point_ev": 2.395, "largest_force_left_ev_angstrom": 0.116, "structure_from_learned_potential": {"lattice_angstrom": [[9.567, 5.524, 0.0], [-9.567, 5.524, 0.0], [0.0, 0.0, 46.88]], "sites_fractional": [["Ga", 0.0012, 0.4977, 0.5966], ["Ga", 0.1665, 0.8326, 0.5987], ["Ga", 0.0042, 0.0023, 0.5983], ["Ga", 0.1633, 0.3307, 0.5989], ["Ga", 0.339, 0.668, 0.6001], ["Ga", 0.3357, 0.1692, 0.599], ["Ga", 0.5032, 0.4998, 0.5994], ["Ga", 0.6684, 0.8338, 0.5985], ["Ga", 0.5008, 0.9996, 0.5983], ["Ga", 0.667, 0.329, 0.598], ["Ga", 0.8374, 0.669, 0.5974], ["Ga", 0.8309, 0.166, 0.5967], ["N", 0.1711, 0.6657, 0.5852], ["N", 0.3338, 0.0007, 0.5855], ["N", 0.1684, 0.1679, 0.5846], ["N", 0.3339, 0.4987, 0.5866], ["N", 0.5024, 0.8336, 0.5848], ["N", 0.5026, 0.335, 0.5848], ["N", 0.6685, 0.6665, 0.5848], ["N", 0.8353, 0.9998, 0.5851], ["N", 0.6641, 0.1636, 0.5835], ["N", 0.8329, 0.499, 0.5849], ["N", 0.0036, 0.8361, 0.5841], ["N", 0.9996, 0.3314, 0.5837], ["Ga", 0.168, 0.6669, 0.5434], ["Ga", 0.3334, 0.0003, 0.5436], ["Ga", 0.1669, 0.1668, 0.5432], ["Ga", 0.3334, 0.5, 0.544], ["Ga", 0.5003, 0.8333, 0.5433], ["Ga", 0.5002, 0.3337, 0.5433], ["Ga", 0.6667, 0.6664, 0.5432], ["Ga", 0.8336, 0.9996, 0.5432], ["Ga", 0.6659, 0.1661, 0.5425], ["Ga", 0.8328, 0.4997, 0.5431], ["Ga", 0.0009, 0.8341, 0.5429], ["Ga", 0.0003, 0.333, 0.5426], ["N", 0.0, 0.5, 0.5294], ["N", 0.1667, 0.8333, 0.5294], ["N", 0.0, 0.0, 0.5294], ["N", 0.1667, 0.3333, 0.5294], ["N", 0.3333, 0.6667, 0.5294], ["N", 0.3333, 0.1667, 0.5294], ["N", 0.5, 0.5, 0.5294], ["N", 0.6667, 0.8333, 0.5294], ["N", 0.5, 0.0, 0.5294], ["N", 0.6667, 0.3333, 0.5294], ["N", 0.8333, 0.6667, 0.5294], ["N", 0.8333, 0.1667, 0.5294], ["Ga", 0.0, 0.5, 0.4877], ["Ga", 0.1667, 0.8333, 0.4877], ["Ga", 0.0, 0.0, 0.4877], ["Ga", 0.1667, 0.3333, 0.4877], ["Ga", 0.3333, 0.6667, 0.4877], ["Ga", 0.3333, 0.1667, 0.4877], ["Ga", 0.5, 0.5, 0.4877], ["Ga", 0.6667, 0.8333, 0.4877], ["Ga", 0.5, 0.0, 0.4877], ["Ga", 0.6667, 0.3333, 0.4877], ["Ga", 0.8333, 0.6667, 0.4877], ["Ga", 0.8333, 0.1667, 0.4877], ["N", 0.1667, 0.6667, 0.474], ["N", 0.3333, 1.0, 0.474], ["N", 0.1667, 0.1667, 0.474], ["N", 0.3333, 0.5, 0.474], ["N", 0.5, 0.8333, 0.474], ["N", 0.5, 0.3333, 0.474], ["N", 0.6667, 0.6667, 0.474], ["N", 0.8333, 1.0, 0.474], ["N", 0.6667, 0.1667, 0.474], ["N", 0.8333, 0.5, 0.474], ["N", 0.0, 0.8333, 0.474], ["N", 1.0, 0.3333, 0.474], ["Ga", 0.1667, 0.6667, 0.4323], ["Ga", 0.3333, 1.0, 0.4323], ["Ga", 0.1667, 0.1667, 0.4323], ["Ga", 0.3333, 0.5, 0.4323], ["Ga", 0.5, 0.8333, 0.4323], ["Ga", 0.5, 0.3333, 0.4323], ["Ga", 0.6667, 0.6667, 0.4323], ["Ga", 0.8333, 1.0, 0.4323], ["Ga", 0.6667, 0.1667, 0.4323], ["Ga", 0.8333, 0.5, 0.4323], ["Ga", 0.0, 0.8333, 0.4323], ["Ga", 1.0, 0.3333, 0.4323], ["N", 0.0, 0.5, 0.4186], ["N", 0.1667, 0.8333, 0.4186], ["N", 0.0, 0.0, 0.4186], ["N", 0.1667, 0.3333, 0.4186], ["N", 0.3333, 0.6667, 0.4186], ["N", 0.3333, 0.1667, 0.4186], ["N", 0.5, 0.5, 0.4186], ["N", 0.6667, 0.8333, 0.4186], ["N", 0.5, 0.0, 0.4186], ["N", 0.6667, 0.3333, 0.4186], ["N", 0.8333, 0.6667, 0.4186], ["N", 0.8333, 0.1667, 0.4186], ["Ga", 0.0, 0.5, 0.3769], ["Ga", 0.1667, 0.8333, 0.3769], ["Ga", 0.0, 0.0, 0.3769], ["Ga", 0.1667, 0.3333, 0.3769], ["Ga", 0.3333, 0.6667, 0.3769], ["Ga", 0.3333, 0.1667, 0.3769], ["Ga", 0.5, 0.5, 0.3769], ["Ga", 0.6667, 0.8333, 0.3769], ["Ga", 0.5, 0.0, 0.3769], ["Ga", 0.6667, 0.3333, 0.3769], ["Ga", 0.8333, 0.6667, 0.3769], ["Ga", 0.8333, 0.1667, 0.3769], ["N", 0.1667, 0.6667, 0.3632], ["N", 0.3333, 1.0, 0.3632], ["N", 0.1667, 0.1667, 0.3632], ["N", 0.3333, 0.5, 0.3632], ["N", 0.5, 0.8333, 0.3632], ["N", 0.5, 0.3333, 0.3632], ["N", 0.6667, 0.6667, 0.3632], ["N", 0.8333, 1.0, 0.3632], ["N", 0.6667, 0.1667, 0.3632], ["N", 0.8333, 0.5, 0.3632], ["N", 0.0, 0.8333, 0.3632], ["N", 1.0, 0.3333, 0.3632], ["H", 0.3333, 1.0, 0.3415], ["H", 0.1667, 0.1667, 0.3415], ["H", 0.3333, 0.5, 0.3415], ["H", 0.5, 0.8333, 0.3415], ["H", 0.6667, 0.6667, 0.3415], ["H", 0.6667, 0.1667, 0.3415], ["H", 0.8333, 0.5, 0.3415], ["H", 0.0, 0.8333, 0.3415], ["H", 1.0, 0.3333, 0.3415], ["Ga", 0.0003, 0.499, 0.0002], ["Ga", 0.1641, 0.8318, 0.0007], ["Ga", 0.0047, 0.0002, 0.0006], ["Ga", 0.1654, 0.3328, 0.9999], ["Ga", 0.3339, 0.6655, 0.9992], ["Ga", 0.3354, 0.1685, 0.0], ["Ga", 0.4973, 0.5006, 0.9999], ["Ga", 0.6697, 0.8378, 0.9991], ["Ga", 0.4972, 0.9968, 0.9997], ["Ga", 0.6647, 0.3348, 0.0005], ["Ga", 0.829, 0.6656, 0.0012], ["Ga", 0.8324, 0.1678, 0.0009], ["N", 0.1662, 0.6663, 0.0139], ["N", 0.3312, 0.9987, 0.0133], ["N", 0.1668, 0.1671, 0.014], ["N", 0.3293, 0.4984, 0.0137], ["N", 0.5015, 0.8323, 0.0131], ["N", 0.4997, 0.3355, 0.0141], ["N", 0.6653, 0.6699, 0.014], ["N", 0.8367, 0.0021, 0.0129], ["N", 0.665, 0.1659, 0.014], ["N", 0.8341, 0.5009, 0.0133], ["N", 0.998, 0.832, 0.0141], ["N", 0.9988, 0.3326, 0.014], ["Ga", 0.1669, 0.6665, 0.0552], ["Ga", 0.3333, 1.0, 0.0551], ["Ga", 0.1669, 0.167, 0.0553], ["Ga", 0.3328, 0.4999, 0.0551], ["Ga", 0.5003, 0.833, 0.0549], ["Ga", 0.5, 0.3339, 0.0553], ["Ga", 0.6662, 0.6672, 0.0553], ["Ga", 0.8337, 0.9999, 0.0551], ["Ga", 0.6663, 0.1665, 0.0553], ["Ga", 0.8337, 0.5, 0.0552], ["Ga", 0.9999, 0.8332, 0.0556], ["Ga", 0.0002, 0.3334, 0.0554], ["N", 0.0, 0.5, 0.0691], ["N", 0.1667, 0.8333, 0.0691], ["N", 0.0, 0.0, 0.0691], ["N", 0.1667, 0.3333, 0.0691], ["N", 0.3333, 0.6667, 0.0691], ["N", 0.3333, 0.1667, 0.0691], ["N", 0.5, 0.5, 0.0691], ["N", 0.6667, 0.8333, 0.0691], ["N", 0.5, 0.0, 0.0691], ["N", 0.6667, 0.3333, 0.0691], ["N", 0.8333, 0.6667, 0.0691], ["N", 0.8333, 0.1667, 0.0691], ["Ga", 0.0, 0.5, 0.1108], ["Ga", 0.1667, 0.8333, 0.1108], ["Ga", 0.0, 0.0, 0.1108], ["Ga", 0.1667, 0.3333, 0.1108], ["Ga", 0.3333, 0.6667, 0.1108], ["Ga", 0.3333, 0.1667, 0.1108], ["Ga", 0.5, 0.5, 0.1108], ["Ga", 0.6667, 0.8333, 0.1108], ["Ga", 0.5, 0.0, 0.1108], ["Ga", 0.6667, 0.3333, 0.1108], ["Ga", 0.8333, 0.6667, 0.1108], ["Ga", 0.8333, 0.1667, 0.1108], ["N", 0.1667, 0.6667, 0.1245], ["N", 0.3333, 1.0, 0.1245], ["N", 0.1667, 0.1667, 0.1245], ["N", 0.3333, 0.5, 0.1245], ["N", 0.5, 0.8333, 0.1245], ["N", 0.5, 0.3333, 0.1245], ["N", 0.6667, 0.6667, 0.1245], ["N", 0.8333, 1.0, 0.1245], ["N", 0.6667, 0.1667, 0.1245], ["N", 0.8333, 0.5, 0.1245], ["N", 0.0, 0.8333, 0.1245], ["N", 1.0, 0.3333, 0.1245], ["Ga", 0.1667, 0.6667, 0.1662], ["Ga", 0.3333, 1.0, 0.1662], ["Ga", 0.1667, 0.1667, 0.1662], ["Ga", 0.3333, 0.5, 0.1662], ["Ga", 0.5, 0.8333, 0.1662], ["Ga", 0.5, 0.3333, 0.1662], ["Ga", 0.6667, 0.6667, 0.1662], ["Ga", 0.8333, 1.0, 0.1662], ["Ga", 0.6667, 0.1667, 0.1662], ["Ga", 0.8333, 0.5, 0.1662], ["Ga", 0.0, 0.8333, 0.1662], ["Ga", 1.0, 0.3333, 0.1662], ["N", 0.0, 0.5, 0.1799], ["N", 0.1667, 0.8333, 0.1799], ["N", 0.0, 0.0, 0.1799], ["N", 0.1667, 0.3333, 0.1799], ["N", 0.3333, 0.6667, 0.1799], ["N", 0.3333, 0.1667, 0.1799], ["N", 0.5, 0.5, 0.1799], ["N", 0.6667, 0.8333, 0.1799], ["N", 0.5, 0.0, 0.1799], ["N", 0.6667, 0.3333, 0.1799], ["N", 0.8333, 0.6667, 0.1799], ["N", 0.8333, 0.1667, 0.1799], ["Ga", 0.0, 0.5, 0.2216], ["Ga", 0.1667, 0.8333, 0.2216], ["Ga", 0.0, 0.0, 0.2216], ["Ga", 0.1667, 0.3333, 0.2216], ["Ga", 0.3333, 0.6667, 0.2216], ["Ga", 0.3333, 0.1667, 0.2216], ["Ga", 0.5, 0.5, 0.2216], ["Ga", 0.6667, 0.8333, 0.2216], ["Ga", 0.5, 0.0, 0.2216], ["Ga", 0.6667, 0.3333, 0.2216], ["Ga", 0.8333, 0.6667, 0.2216], ["Ga", 0.8333, 0.1667, 0.2216], ["N", 0.1667, 0.6667, 0.2353], ["N", 0.3333, 1.0, 0.2353], ["N", 0.1667, 0.1667, 0.2353], ["N", 0.3333, 0.5, 0.2353], ["N", 0.5, 0.8333, 0.2353], ["N", 0.5, 0.3333, 0.2353], ["N", 0.6667, 0.6667, 0.2353], ["N", 0.8333, 1.0, 0.2353], ["N", 0.6667, 0.1667, 0.2353], ["N", 0.8333, 0.5, 0.2353], ["N", 0.0, 0.8333, 0.2353], ["N", 1.0, 0.3333, 0.2353], ["H", 0.3333, 1.0, 0.257], ["H", 0.1667, 0.1667, 0.257], ["H", 0.3333, 0.5, 0.257], ["H", 0.5, 0.8333, 0.257], ["H", 0.6667, 0.6667, 0.257], ["H", 0.6667, 0.1667, 0.257], ["H", 0.8333, 0.5, 0.257], ["H", 0.0, 0.8333, 0.257], ["H", 1.0, 0.3333, 0.257], ["O", 0.167, 0.8085, 0.6375], ["O", 0.917, 0.9689, 0.6941], ["O", 0.6141, 0.6337, 0.9075], ["O", 0.712, 0.8514, 0.8582], ["O", 0.0072, 0.0473, 0.746], ["Hf", 0.9916, 0.1859, 0.8299], ["O", 0.3169, 0.6778, 0.9609], ["Hf", 0.7168, 0.2425, 0.873], ["O", 0.2013, 0.0445, 0.693], ["O", 0.3233, 0.1781, 0.9617], ["O", 0.0592, 0.2433, 0.6903], ["O", 0.2959, 0.3522, 0.9088], ["Hf", 0.8579, 0.9178, 0.775], ["Hf", 0.649, 0.9497, 0.8322], ["O", 0.0598, 0.1041, 0.8569], ["O", 0.3923, 0.5958, 0.6943], ["O", 0.8695, 0.7718, 0.744], ["Hf", 0.2962, 0.2884, 0.7782], ["O", 0.0893, 0.5043, 0.9068], ["O", 0.6708, 0.7017, 0.6844], ["O", 0.1409, 0.3098, 0.9604], ["O", 0.5478, 0.1284, 0.9023], ["Hf", 0.9762, 0.6175, 0.6633], ["O", 0.3337, 0.1974, 0.6374], ["O", 0.5031, 0.0781, 0.7457], ["O", 0.5714, 0.5995, 0.7395], ["O", 0.9447, 0.7515, 0.6914], ["O", 0.4979, 0.5295, 0.9622], ["O", 0.6248, 0.5529, 0.8582], ["O", 0.7927, 0.1463, 0.8498], ["Hf", 0.7399, 0.6057, 0.712], ["Hf", 0.3617, 0.9813, 0.887], ["Hf", 0.2321, 0.5735, 0.8342], ["O", 0.3359, 0.2333, 0.7397], ["Ga", 0.9495, 0.4497, 0.7293], ["O", 0.7785, 0.1537, 0.6869], ["O", 0.9532, 0.4479, 0.6897], ["Ga", 0.3291, 0.8334, 0.6549], ["O", 0.3736, 0.5968, 0.8618], ["O", 0.7062, 0.7142, 0.7861], ["Hf", 0.0073, 0.5995, 0.8809], ["O", 0.7191, 0.4748, 0.8024], ["Hf", 0.9629, 0.31, 0.6618], ["O", 0.8274, 0.1682, 0.9602], ["Hf", 0.8461, 0.8376, 0.6603], ["O", 0.3481, 0.3326, 0.681], ["Hf", 0.5741, 0.9703, 0.7642], ["O", 0.8406, 0.5268, 0.742], ["O", 0.8784, 0.7001, 0.6361], ["Hf", 0.0436, 0.9178, 0.7202], ["Hf", 0.4401, 0.4927, 0.8839], ["O", 0.5204, 0.511, 0.6394], ["Hf", 0.4004, 0.4312, 0.7188], ["O", 0.4101, 0.2226, 0.8019], ["Hf", 0.0942, 0.8249, 0.8261], ["O", 0.0165, 0.4876, 0.9605], ["O", 0.6003, 0.0742, 0.8013], ["Hf", 0.8925, 0.1239, 0.7177], ["O", 0.4097, 0.7826, 0.7494], ["O", 0.3759, 0.3251, 0.8564], ["O", 0.9935, 0.1482, 0.9193], ["O", 0.5668, 0.2416, 0.8462], ["Ga", 0.5148, 0.6599, 0.6588], ["O", 0.6778, 0.8198, 0.6381], ["O", 0.9854, 0.6801, 0.9156], ["O", 0.9732, 0.8555, 0.7994], ["Hf", 0.2139, 0.7409, 0.77], ["Hf", 0.3005, 0.6965, 0.7096], ["O", 0.127, 0.8043, 0.9612], ["Ga", 0.6401, 0.1391, 0.6588], ["O", 0.6637, 0.3258, 0.9616], ["O", 0.3788, 0.697, 0.64], ["O", 0.2594, 0.0032, 0.8491], ["O", 0.9188, 0.2823, 0.7411], ["O", 0.8092, 0.1755, 0.6354], ["Hf", 0.843, 0.6318, 0.7787], ["O", 0.2851, 0.6307, 0.7945], ["O", 0.119, 0.207, 0.7981], ["Hf", 0.7759, 0.741, 0.8777], ["O", 0.0347, 0.6653, 0.7934], ["Hf", 0.3806, 0.0657, 0.7142], ["O", 0.5091, 0.0043, 0.961], ["O", 0.8737, 0.8535, 0.9138], ["O", 0.394, 0.8983, 0.6941], ["O", 0.0162, 0.9883, 0.9595], ["Hf", 0.5459, 0.3623, 0.6651], ["Ga", 0.8661, 0.9883, 0.9388], ["Hf", 0.9956, 0.3275, 0.9339], ["O", 0.8133, 0.262, 0.9111], ["O", 0.9499, 0.7445, 0.8588], ["O", 0.1235, 0.3046, 0.6379], ["O", 0.173, 0.6789, 0.6794], ["Ga", 0.2332, 0.1538, 0.8675], ["O", 0.2686, 0.8018, 0.9043], ["Ga", 0.9728, 0.8014, 0.9419], ["O", 0.6403, 0.2929, 0.6367], ["Hf", 0.2, 0.1903, 0.935], ["O", 0.28, 0.8985, 0.8003], ["O", 0.4953, 0.9884, 0.6384], ["Hf", 0.1752, 0.1743, 0.6631], ["Hf", 0.4917, 0.6356, 0.7758], ["O", 0.8325, 0.444, 0.8682], ["O", 0.4856, 0.9657, 0.8528], ["O", 0.8306, 0.0243, 0.807], ["Hf", 0.1705, 0.6713, 0.9386], ["O", 0.8136, 0.6763, 0.9616], ["O", 0.5186, 0.1758, 0.6836], ["Hf", 0.5556, 0.406, 0.8272], ["O", 0.9878, 0.4794, 0.6359], ["O", 0.3142, 0.4563, 0.7555], ["Ga", 0.6497, 0.6667, 0.9463], ["O", 0.2524, 0.0793, 0.9018], ["O", 0.4424, 0.4719, 0.8019], ["Hf", 0.4386, 0.074, 0.8195], ["O", 0.5673, 0.4155, 0.7085], ["O", 0.1359, 0.5959, 0.7378], ["O", 0.7386, 0.9733, 0.7469], ["O", 0.5546, 0.8255, 0.7972], ["O", 0.1995, 0.8827, 0.7385], ["O", 0.7584, 0.5061, 0.6755], ["O", 0.0737, 0.389, 0.8376], ["Hf", 0.6499, 0.1697, 0.9421], ["O", 0.7018, 0.8542, 0.958], ["O", 0.0091, 0.0064, 0.6385], ["O", 0.1504, 0.689, 0.8477]]}, "structure_after_r2scan": {"lattice_angstrom": [[9.567, 5.524, 0.0], [-9.567, 5.524, 0.0], [0.0, 0.0, 46.88]], "sites_fractional": [["Ga", 0.0005, 0.4975, 0.5968], ["Ga", 0.1659, 0.8322, 0.5988], ["Ga", 0.0034, 0.0015, 0.5983], ["Ga", 0.1623, 0.33, 0.599], ["Ga", 0.3384, 0.6676, 0.6], ["Ga", 0.3346, 0.1687, 0.5992], ["Ga", 0.5026, 0.4995, 0.5994], ["Ga", 0.6679, 0.8334, 0.5985], ["Ga", 0.5001, 0.999, 0.5985], ["Ga", 0.6659, 0.3283, 0.5981], ["Ga", 0.8368, 0.6685, 0.5975], ["Ga", 0.8304, 0.1657, 0.5968], ["N", 0.1704, 0.6653, 0.5853], ["N", 0.3335, 0.0005, 0.5856], ["N", 0.1677, 0.1675, 0.5847], ["N", 0.3332, 0.4983, 0.5867], ["N", 0.5018, 0.8332, 0.5849], ["N", 0.5017, 0.3345, 0.585], ["N", 0.668, 0.6662, 0.5849], ["N", 0.8348, 0.9997, 0.5851], ["N", 0.6635, 0.1632, 0.5836], ["N", 0.8323, 0.4985, 0.585], ["N", 0.0031, 0.8355, 0.5841], ["N", 0.999, 0.3312, 0.5838], ["Ga", 0.1679, 0.6669, 0.5435], ["Ga", 0.3334, 0.0004, 0.5437], ["Ga", 0.1669, 0.1668, 0.5433], ["Ga", 0.3332, 0.4999, 0.544], ["Ga", 0.5003, 0.8335, 0.5433], ["Ga", 0.5001, 0.3336, 0.5434], ["Ga", 0.6667, 0.6664, 0.5433], ["Ga", 0.8336, 0.9997, 0.5433], ["Ga", 0.6658, 0.166, 0.5426], ["Ga", 0.8327, 0.4996, 0.5431], ["Ga", 0.0009, 0.8341, 0.5429], ["Ga", 0.0002, 0.333, 0.5427], ["N", 0.0, 0.5, 0.5294], ["N", 0.1667, 0.8333, 0.5294], ["N", 0.0, 0.0, 0.5294], ["N", 0.1667, 0.3333, 0.5294], ["N", 0.3333, 0.6667, 0.5294], ["N", 0.3333, 0.1667, 0.5294], ["N", 0.5, 0.5, 0.5294], ["N", 0.6667, 0.8333, 0.5294], ["N", 0.5, 0.0, 0.5294], ["N", 0.6667, 0.3333, 0.5294], ["N", 0.8333, 0.6667, 0.5294], ["N", 0.8333, 0.1667, 0.5294], ["Ga", 0.0, 0.5, 0.4877], ["Ga", 0.1667, 0.8333, 0.4877], ["Ga", 0.0, 0.0, 0.4877], ["Ga", 0.1667, 0.3333, 0.4877], ["Ga", 0.3333, 0.6667, 0.4877], ["Ga", 0.3333, 0.1667, 0.4877], ["Ga", 0.5, 0.5, 0.4877], ["Ga", 0.6667, 0.8333, 0.4877], ["Ga", 0.5, 0.0, 0.4877], ["Ga", 0.6667, 0.3333, 0.4877], ["Ga", 0.8333, 0.6667, 0.4877], ["Ga", 0.8333, 0.1667, 0.4877], ["N", 0.1667, 0.6667, 0.474], ["N", 0.3333, 1.0, 0.474], ["N", 0.1667, 0.1667, 0.474], ["N", 0.3333, 0.5, 0.474], ["N", 0.5, 0.8333, 0.474], ["N", 0.5, 0.3333, 0.474], ["N", 0.6667, 0.6667, 0.474], ["N", 0.8333, 1.0, 0.474], ["N", 0.6667, 0.1667, 0.474], ["N", 0.8333, 0.5, 0.474], ["N", 0.0, 0.8333, 0.474], ["N", 1.0, 0.3333, 0.474], ["Ga", 0.1667, 0.6667, 0.4323], ["Ga", 0.3333, 1.0, 0.4323], ["Ga", 0.1667, 0.1667, 0.4323], ["Ga", 0.3333, 0.5, 0.4323], ["Ga", 0.5, 0.8333, 0.4323], ["Ga", 0.5, 0.3333, 0.4323], ["Ga", 0.6667, 0.6667, 0.4323], ["Ga", 0.8333, 1.0, 0.4323], ["Ga", 0.6667, 0.1667, 0.4323], ["Ga", 0.8333, 0.5, 0.4323], ["Ga", 0.0, 0.8333, 0.4323], ["Ga", 1.0, 0.3333, 0.4323], ["N", 0.0, 0.5, 0.4186], ["N", 0.1667, 0.8333, 0.4186], ["N", 0.0, 0.0, 0.4186], ["N", 0.1667, 0.3333, 0.4186], ["N", 0.3333, 0.6667, 0.4186], ["N", 0.3333, 0.1667, 0.4186], ["N", 0.5, 0.5, 0.4186], ["N", 0.6667, 0.8333, 0.4186], ["N", 0.5, 0.0, 0.4186], ["N", 0.6667, 0.3333, 0.4186], ["N", 0.8333, 0.6667, 0.4186], ["N", 0.8333, 0.1667, 0.4186], ["Ga", 0.0, 0.5, 0.3769], ["Ga", 0.1667, 0.8333, 0.3769], ["Ga", 0.0, 0.0, 0.3769], ["Ga", 0.1667, 0.3333, 0.3769], ["Ga", 0.3333, 0.6667, 0.3769], ["Ga", 0.3333, 0.1667, 0.3769], ["Ga", 0.5, 0.5, 0.3769], ["Ga", 0.6667, 0.8333, 0.3769], ["Ga", 0.5, 0.0, 0.3769], ["Ga", 0.6667, 0.3333, 0.3769], ["Ga", 0.8333, 0.6667, 0.3769], ["Ga", 0.8333, 0.1667, 0.3769], ["N", 0.1667, 0.6667, 0.3632], ["N", 0.3333, 1.0, 0.3632], ["N", 0.1667, 0.1667, 0.3632], ["N", 0.3333, 0.5, 0.3632], ["N", 0.5, 0.8333, 0.3632], ["N", 0.5, 0.3333, 0.3632], ["N", 0.6667, 0.6667, 0.3632], ["N", 0.8333, 1.0, 0.3632], ["N", 0.6667, 0.1667, 0.3632], ["N", 0.8333, 0.5, 0.3632], ["N", 0.0, 0.8333, 0.3632], ["N", 1.0, 0.3333, 0.3632], ["H", 0.3333, 1.0, 0.3415], ["H", 0.1667, 0.1667, 0.3415], ["H", 0.3333, 0.5, 0.3415], ["H", 0.5, 0.8333, 0.3415], ["H", 0.6667, 0.6667, 0.3415], ["H", 0.6667, 0.1667, 0.3415], ["H", 0.8333, 0.5, 0.3415], ["H", 0.0, 0.8333, 0.3415], ["H", 1.0, 0.3333, 0.3415], ["Ga", 0.0005, 0.4993, 0.9999], ["Ga", 0.1638, 0.8319, 0.0008], ["Ga", 0.0047, 0.0005, 0.0007], ["Ga", 0.1651, 0.3329, 0.9999], ["Ga", 0.3336, 0.666, 0.999], ["Ga", 0.3351, 0.1691, 1.0], ["Ga", 0.4976, 0.5013, 0.9999], ["Ga", 0.6697, 0.8381, 0.9993], ["Ga", 0.4975, 0.9974, 0.9998], ["Ga", 0.6649, 0.3348, 0.0003], ["Ga", 0.8291, 0.666, 0.001], ["Ga", 0.8328, 0.1677, 0.0006], ["N", 0.1661, 0.6665, 0.0138], ["N", 0.3314, 0.9992, 0.0132], ["N", 0.1669, 0.1675, 0.014], ["N", 0.3293, 0.4989, 0.0135], ["N", 0.5013, 0.8324, 0.013], ["N", 0.5001, 0.3359, 0.0139], ["N", 0.6657, 0.6703, 0.0141], ["N", 0.8371, 0.0025, 0.013], ["N", 0.6659, 0.1664, 0.0139], ["N", 0.8343, 0.5013, 0.0131], ["N", 0.998, 0.8324, 0.0142], ["N", 0.9986, 0.3329, 0.0138], ["Ga", 0.1668, 0.6665, 0.0552], ["Ga", 0.3333, 0.0001, 0.0551], ["Ga", 0.1669, 0.1672, 0.0554], ["Ga", 0.3327, 0.5, 0.055], ["Ga", 0.5002, 0.8329, 0.0549], ["Ga", 0.5001, 0.3339, 0.0552], ["Ga", 0.6662, 0.6673, 0.0554], ["Ga", 0.8337, 0.0001, 0.0552], ["Ga", 0.6664, 0.1667, 0.0553], ["Ga", 0.8337, 0.5001, 0.0551], ["Ga", 0.9998, 0.8332, 0.0556], ["Ga", 0.0001, 0.3335, 0.0553], ["N", 0.0, 0.5, 0.0691], ["N", 0.1667, 0.8333, 0.0691], ["N", 0.0, 0.0, 0.0691], ["N", 0.1667, 0.3333, 0.0691], ["N", 0.3333, 0.6667, 0.0691], ["N", 0.3333, 0.1667, 0.0691], ["N", 0.5, 0.5, 0.0691], ["N", 0.6667, 0.8333, 0.0691], ["N", 0.5, 0.0, 0.0691], ["N", 0.6667, 0.3333, 0.0691], ["N", 0.8333, 0.6667, 0.0691], ["N", 0.8333, 0.1667, 0.0691], ["Ga", 0.0, 0.5, 0.1108], ["Ga", 0.1667, 0.8333, 0.1108], ["Ga", 0.0, 0.0, 0.1108], ["Ga", 0.1667, 0.3333, 0.1108], ["Ga", 0.3333, 0.6667, 0.1108], ["Ga", 0.3333, 0.1667, 0.1108], ["Ga", 0.5, 0.5, 0.1108], ["Ga", 0.6667, 0.8333, 0.1108], ["Ga", 0.5, 0.0, 0.1108], ["Ga", 0.6667, 0.3333, 0.1108], ["Ga", 0.8333, 0.6667, 0.1108], ["Ga", 0.8333, 0.1667, 0.1108], ["N", 0.1667, 0.6667, 0.1245], ["N", 0.3333, 1.0, 0.1245], ["N", 0.1667, 0.1667, 0.1245], ["N", 0.3333, 0.5, 0.1245], ["N", 0.5, 0.8333, 0.1245], ["N", 0.5, 0.3333, 0.1245], ["N", 0.6667, 0.6667, 0.1245], ["N", 0.8333, 1.0, 0.1245], ["N", 0.6667, 0.1667, 0.1245], ["N", 0.8333, 0.5, 0.1245], ["N", 0.0, 0.8333, 0.1245], ["N", 1.0, 0.3333, 0.1245], ["Ga", 0.1667, 0.6667, 0.1662], ["Ga", 0.3333, 1.0, 0.1662], ["Ga", 0.1667, 0.1667, 0.1662], ["Ga", 0.3333, 0.5, 0.1662], ["Ga", 0.5, 0.8333, 0.1662], ["Ga", 0.5, 0.3333, 0.1662], ["Ga", 0.6667, 0.6667, 0.1662], ["Ga", 0.8333, 1.0, 0.1662], ["Ga", 0.6667, 0.1667, 0.1662], ["Ga", 0.8333, 0.5, 0.1662], ["Ga", 0.0, 0.8333, 0.1662], ["Ga", 1.0, 0.3333, 0.1662], ["N", 0.0, 0.5, 0.1799], ["N", 0.1667, 0.8333, 0.1799], ["N", 0.0, 0.0, 0.1799], ["N", 0.1667, 0.3333, 0.1799], ["N", 0.3333, 0.6667, 0.1799], ["N", 0.3333, 0.1667, 0.1799], ["N", 0.5, 0.5, 0.1799], ["N", 0.6667, 0.8333, 0.1799], ["N", 0.5, 0.0, 0.1799], ["N", 0.6667, 0.3333, 0.1799], ["N", 0.8333, 0.6667, 0.1799], ["N", 0.8333, 0.1667, 0.1799], ["Ga", 0.0, 0.5, 0.2216], ["Ga", 0.1667, 0.8333, 0.2216], ["Ga", 0.0, 0.0, 0.2216], ["Ga", 0.1667, 0.3333, 0.2216], ["Ga", 0.3333, 0.6667, 0.2216], ["Ga", 0.3333, 0.1667, 0.2216], ["Ga", 0.5, 0.5, 0.2216], ["Ga", 0.6667, 0.8333, 0.2216], ["Ga", 0.5, 0.0, 0.2216], ["Ga", 0.6667, 0.3333, 0.2216], ["Ga", 0.8333, 0.6667, 0.2216], ["Ga", 0.8333, 0.1667, 0.2216], ["N", 0.1667, 0.6667, 0.2353], ["N", 0.3333, 1.0, 0.2353], ["N", 0.1667, 0.1667, 0.2353], ["N", 0.3333, 0.5, 0.2353], ["N", 0.5, 0.8333, 0.2353], ["N", 0.5, 0.3333, 0.2353], ["N", 0.6667, 0.6667, 0.2353], ["N", 0.8333, 1.0, 0.2353], ["N", 0.6667, 0.1667, 0.2353], ["N", 0.8333, 0.5, 0.2353], ["N", 0.0, 0.8333, 0.2353], ["N", 1.0, 0.3333, 0.2353], ["H", 0.3333, 1.0, 0.257], ["H", 0.1667, 0.1667, 0.257], ["H", 0.3333, 0.5, 0.257], ["H", 0.5, 0.8333, 0.257], ["H", 0.6667, 0.6667, 0.257], ["H", 0.6667, 0.1667, 0.257], ["H", 0.8333, 0.5, 0.257], ["H", 0.0, 0.8333, 0.257], ["H", 1.0, 0.3333, 0.257], ["O", 0.1663, 0.8094, 0.6377], ["O", 0.9145, 0.9685, 0.694], ["O", 0.6112, 0.6379, 0.9076], ["O", 0.7054, 0.8531, 0.8581], ["O", 0.0007, 0.0442, 0.7463], ["Hf", 0.9855, 0.1873, 0.8299], ["O", 0.3137, 0.6776, 0.9607], ["Hf", 0.713, 0.2438, 0.8731], ["O", 0.1971, 0.0441, 0.6936], ["O", 0.3225, 0.1796, 0.9617], ["O", 0.0565, 0.2431, 0.6907], ["O", 0.2939, 0.361, 0.9101], ["Hf", 0.8488, 0.9149, 0.7749], ["Hf", 0.644, 0.952, 0.8319], ["O", 0.0532, 0.1023, 0.8562], ["O", 0.3881, 0.5945, 0.6945], ["O", 0.8637, 0.7693, 0.7441], ["Hf", 0.2927, 0.2922, 0.7787], ["O", 0.0871, 0.5093, 0.9062], ["O", 0.6677, 0.7016, 0.6846], ["O", 0.1389, 0.3103, 0.9605], ["O", 0.5471, 0.13, 0.9025], ["Hf", 0.9723, 0.6154, 0.6636], ["O", 0.3294, 0.1953, 0.6376], ["O", 0.4965, 0.0777, 0.7457], ["O", 0.5673, 0.5963, 0.7396], ["O", 0.9405, 0.7503, 0.6915], ["O", 0.5002, 0.531, 0.9622], ["O", 0.6201, 0.5552, 0.8585], ["O", 0.7874, 0.1479, 0.8495], ["Hf", 0.7348, 0.6034, 0.7121], ["Hf", 0.3613, 0.9865, 0.8866], ["Hf", 0.2262, 0.5745, 0.8348], ["O", 0.3297, 0.2353, 0.7404], ["Ga", 0.9432, 0.4471, 0.7296], ["O", 0.7749, 0.1521, 0.6871], ["O", 0.9482, 0.4454, 0.6901], ["Ga", 0.3269, 0.8304, 0.6549], ["O", 0.3683, 0.5995, 0.8624], ["O", 0.7004, 0.7119, 0.7862], ["Hf", 0.0001, 0.6012, 0.8806], ["O", 0.7146, 0.4757, 0.8032], ["Hf", 0.9611, 0.3095, 0.6619], ["O", 0.8282, 0.1629, 0.9597], ["Hf", 0.8442, 0.8363, 0.6603], ["O", 0.3435, 0.331, 0.6811], ["Hf", 0.5682, 0.9701, 0.764], ["O", 0.8347, 0.5242, 0.7424], ["O", 0.8756, 0.698, 0.6362], ["Hf", 0.0384, 0.9158, 0.7206], ["Hf", 0.4363, 0.4966, 0.8843], ["O", 0.5179, 0.5094, 0.6395], ["Hf", 0.3952, 0.4278, 0.7191], ["O", 0.4051, 0.2247, 0.8022], ["Hf", 0.0884, 0.8263, 0.8261], ["O", 0.0152, 0.4877, 0.9601], ["O", 0.5945, 0.0744, 0.801], ["Hf", 0.889, 0.1222, 0.7179], ["O", 0.4033, 0.7819, 0.7495], ["O", 0.3705, 0.3277, 0.8572], ["O", 0.9961, 0.1513, 0.9188], ["O", 0.5606, 0.2409, 0.8466], ["Ga", 0.513, 0.6589, 0.659], ["O", 0.6764, 0.8182, 0.6379], ["O", 0.9857, 0.6865, 0.9154], ["O", 0.9665, 0.8554, 0.7994], ["Hf", 0.2079, 0.7392, 0.7703], ["Hf", 0.2945, 0.6927, 0.71], ["O", 0.1249, 0.8046, 0.9615], ["Ga", 0.6382, 0.1387, 0.6588], ["O", 0.6666, 0.3243, 0.9615], ["O", 0.3772, 0.6951, 0.64], ["O", 0.2537, 0.0048, 0.8489], ["O", 0.9148, 0.2804, 0.7413], ["O", 0.8076, 0.1749, 0.6355], ["Hf", 0.8376, 0.6299, 0.779], ["O", 0.2803, 0.6321, 0.7952], ["O", 0.1158, 0.2117, 0.7985], ["Hf", 0.7709, 0.7445, 0.8775], ["O", 0.0291, 0.6654, 0.7937], ["Hf", 0.3753, 0.0593, 0.7137], ["O", 0.5111, 0.0052, 0.9612], ["O", 0.8695, 0.8568, 0.9139], ["O", 0.3891, 0.8946, 0.6943], ["O", 0.0155, 0.9904, 0.9596], ["Hf", 0.5416, 0.3599, 0.6652], ["Ga", 0.866, 0.9948, 0.9391], ["Hf", 0.9986, 0.332, 0.9329], ["O", 0.8145, 0.2617, 0.9106], ["O", 0.9431, 0.7449, 0.8586], ["O", 0.1199, 0.3025, 0.6379], ["O", 0.1694, 0.6751, 0.6794], ["Ga", 0.2271, 0.1543, 0.8669], ["O", 0.2712, 0.8104, 0.9049], ["Ga", 0.9723, 0.806, 0.9417], ["O", 0.6374, 0.2916, 0.6368], ["Hf", 0.2008, 0.1934, 0.9348], ["O", 0.274, 0.8997, 0.8], ["O", 0.4934, 0.9868, 0.6386], ["Hf", 0.1715, 0.1726, 0.6634], ["Hf", 0.488, 0.6353, 0.7758], ["O", 0.8239, 0.4453, 0.869], ["O", 0.4793, 0.9657, 0.8524], ["O", 0.8265, 0.025, 0.8069], ["Hf", 0.1696, 0.6748, 0.9382], ["O", 0.814, 0.6786, 0.9615], ["O", 0.5151, 0.173, 0.6835], ["Hf", 0.5505, 0.4068, 0.828], ["O", 0.985, 0.4789, 0.6361], ["O", 0.311, 0.4594, 0.7557], ["Ga", 0.6505, 0.6701, 0.9462], ["O", 0.2523, 0.0862, 0.9014], ["O", 0.4388, 0.4741, 0.8025], ["Hf", 0.4327, 0.0747, 0.8191], ["O", 0.5623, 0.4135, 0.7084], ["O", 0.1287, 0.5939, 0.7381], ["O", 0.732, 0.9726, 0.7465], ["O", 0.5527, 0.8269, 0.7968], ["O", 0.1942, 0.8806, 0.7385], ["O", 0.7543, 0.5043, 0.6757], ["O", 0.0686, 0.3902, 0.8385], ["Hf", 0.6512, 0.1682, 0.9419], ["O", 0.7022, 0.8561, 0.9584], ["O", 0.0064, 0.0043, 0.6384], ["O", 0.1444, 0.6902, 0.8479]]}, "definitions": "The barrier for holes is the channel's valence edge less the insulator's, and that for electrons is the insulator's conduction edge less the channel's. By our own rule, the glass's valence edge passes over one filled level for every 20 anions, which in oxides usually puts it 0.2 to 0.7 eV under the highest, and with nitrogen can put it further. Its conduction edge passes over up to as many empty levels that are spread over fewer than ten atoms.", "run_times": ["r²SCAN and HSE06 on the channel's crystal (4 atoms): 11 s on 16 vCPUs (Intel Xeon).", "melt, quench and vibrations of the glass with PET-MAD, 6 runs (116 atoms): 2,748 to 3,529 s each on 4 vCPUs (AMD EPYC).", "r²SCAN relaxation of the glass in the DFT code, 6 runs (116 atoms): 183 to 1,103 s each on 16 vCPUs (AMD EPYC).", "levels of the glass in the DFT code, once with HSE06 and twice with dielectric-dependent PBE0, 6 runs (116 atoms): 951 to 1,694 s each on 16 vCPUs (AMD EPYC).", "melt and quench of the insulator on the channel with PET-MAD, 10 runs (293 atoms): 785 to 4,242 s each on 16 vCPUs (AMD EPYC, Intel Xeon).", "r²SCAN relaxation of the stack in the DFT code, 10 runs (383 atoms): 478 to 972 s each on 16 vCPUs (AMD EPYC)."]}